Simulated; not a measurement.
{"formula": "Y6ZrO12", "space_group": "R-3", "property": "surface energy and band edges", "of": {"face": "(2 1 -3 1)", "termination": "3 O, with O at 0.20 Å beneath it as cut"}, "method": {"name": "r²SCAN on a slab, with HSE06 for the band edges that are marked so", "program": "dft", "known_error": "Magnets with a gap are untested, and on ten faces of other crystals ionisation energies were on average 0.8 eV too low in r²SCAN and 0.4 eV off in HSE06, and up to 1.7 and 1.1 too low."}, "notes": ["The band edges are the crystal's own, and leave out the face's states in the gap.", "The moments are sizes, for each element's outermost atoms, however deep those lie. Each is within a sphere whose radius is about 0.4 of its atom's shortest bond, so a change in that bond at the face changes the value by that alone.", "The cut breaks 11.7 Y–O (2.20 to 2.41 Å) and 2.3 Zr–O (2.10 Å) bonds per nm², for the two new faces together.", "The slab's atoms weren't shaken in DFT, so any distortion that orders the orbitals at the face may have been missed. In our tests with a U on six faces whose ions have a choice of orbitals, shaking lowered two surface energies, by 12 and 23%.", "The slab is bare and stoichiometric. A learned potential (PET-OMat) chose its cut and starting positions, from which r²SCAN relaxed it, with its middle held. A reconstruction may have been missed.", "The remaining notes are on the crystal's structure and ground state.", "Where the moments lie on non-metals, the gap in r²SCAN can be far narrower than a hybrid functional's.", "r²SCAN can choose the wrong magnetic order, or give one to a crystal that really has none."], "caution": "Some of these results are doubtful; see the notes after them.", "values": {"surface_energy_J_per_m2": 0.91, "ionisation_energy_eV": 6.04, "electron_affinity_eV": 5.46, "ionisation_energy_hse06_eV": 6.35, "electron_affinity_hse06_eV": 4.66, "gap_at_face_eV": 0.39, "filled_surface_states_above_valence_top_eV": 0.19, "tensile_surface_stress_averaged_over_directions_N_per_m": 0.9, "outer_atoms_move_out_from_slab_middle_A": {"O": {"least": -0.22, "greatest": -0.06}}, "moment_within_spheres_of_topmost_atoms_μB": {"O": {"least": 0.02, "greatest": 0.75}}, "their_moment_within_spheres_in_the_crystal_μB": {"O": {"least": 0, "greatest": 0.44}}}, "structure": {"cell": {"a": 9.9, "c": 9.264}, "sites": [["Y", "18f", 0.0592, 0.265, 0.655], ["Zr", "3a", 0, 0, 0], ["O", "18f", 0.0404, 0.204, 0.8918], ["O", "18f", 0.0482, 0.2269, 0.3976]], "relaxed_in": "r²SCAN", "starting_structure": "a calculated one from the Alexandria database", "slab": {"atoms": 114, "thickness_A": 18.5, "surface_cell": {"a": 6.44, "b": 13.52, "gamma": 77.9}}}, "ground_state": {"method": "r²SCAN", "program": "dft", "energy_above_hull_meV_per_atom": 78, "magnetic_order": "antiferromagnetic", "kind_of_order_is_decided_in_this_method": false}, "notes_on_the_results": {"notes": ["Those differ slightly, which adds to the error of any difference between the runs, and can by itself fail a check.", "The slab was started in the crystal's magnetic order, and no other was tried, but the spins of some O atoms near a face turned over.", "The gap at the face isn't converged with thickness: a thinner slab's is at most 0.00 eV.", "HSE06 was run on a mesh that is coarse for a slab with no gap, so its band edges are less sure.", "The surface stress isn't converged with thickness: a thinner slab gives 0.7 N/m.", "Another cut of this face gives 0.84 J/m², as the mean of its two sides.", "The remaining notes are on the crystal's structure and ground state.", "The magnetic order is undecided, since the lowest states are too close to rank with confidence.", "In its magnetic order, a distortion strains the crystal by up to 2.0% and shifts atoms by up to 0.10 Å, which is averaged out in the structure that is given."]}, "run_times": {"this_property": ["The learned potential PET-OMat, first guess at the structure, which DFT may not use (38 atoms): 8 s on 4 vCPUs (Intel Xeon).", "The learned potential PET-OMat, screening and relaxations of candidate slabs, 4 runs: from 84 s (at most 96 atoms, 1 face) to 7.8 min (at most 200 atoms, 8 faces) on 16 vCPUs, summing to 14 min.", "r²SCAN single point, 3 runs (spin-polarised): from 9 s (38 atoms, 396 k-points) to 38 s (228 atoms, 6 k-points, cell with vacuum) on one H100 GPU, summing to 65 s.", "r²SCAN single point, 15 runs (spin-polarised): from 27 s (38 atoms, 9 k-points, cell with vacuum) to 20 min (114 atoms, 36 k-points, cell with vacuum) on 16 vCPUs, summing to 64 min.", "r²SCAN single point, 3 runs (24 k-points, spin-polarised, cell with vacuum): from 23 min to 30 min (both of those: 228 atoms) on 32 vCPUs, summing to 78 min.", "r²SCAN relaxation in a fixed cell (152 atoms, 6 k-points, spin-polarised, cell with vacuum, 19 steps): 60 s on one H100 GPU.", "r²SCAN relaxation in a fixed cell, 2 runs (12 k-points, spin-polarised, cell with vacuum): 14 min (152 atoms, 8 steps) and 80 min (228 atoms, 20 steps) on 32 vCPUs.", "r²SCAN relaxation in a fixed cell, 4 runs (spin-polarised, cell with vacuum): from 2.4 min (76 atoms, 16 k-points, 6 steps) to 9.4 min (114 atoms, 8 k-points, 9 steps) on 16 vCPUs (AMD EPYC), summing to 22 min.", "r²SCAN single point with band energies (228 atoms, 24 k-points, bands at 14 k-points, spin-polarised, cell with vacuum): 41 min on 32 vCPUs (Intel Xeon).", "r²SCAN single point with band energies, 2 runs (38 atoms, bands at 1 k-point, spin-polarised): 48 s (18 k-points) and 93 s (50 k-points) on 4 vCPUs (Intel Xeon 6975P-C).", "r²SCAN single point with band energies, 3 runs (spin-polarised, cell with vacuum): from 3.8 min (76 atoms, 25 k-points, bands at 20 k-points) to 14 min (114 atoms, 15 k-points, bands at 17 k-points) on 16 vCPUs (AMD EPYC), summing to 28 min.", "HSE06 single point with band energies (38 atoms, 18 k-points, bands at 6 k-points, spin-polarised): 2.7 min on 32 vCPUs (AMD EPYC).", "HSE06 single point (152 atoms, 6 k-points, spin-polarised, cell with vacuum): 66 min on 32 vCPUs (Intel Xeon).", "HSE06 single point, 3 runs (spin-polarised, cell with vacuum): from 3.3 min (38 atoms, 9 k-points) to 22 min (76 atoms, 8 k-points) on 16 vCPUs (AMD EPYC), summing to 40 min.", "r²SCAN relaxation in a fixed cell, 2 runs (76 atoms, 8 k-points, spin-polarised, cell with vacuum): 41 min (9 steps) and 60 min (17 steps) on 16 vCPUs (AMD EPYC).", "r²SCAN relaxation in a fixed cell (38 atoms, 16 k-points, spin-polarised, cell with vacuum, 10 steps): 24 min on 32 vCPUs (AMD EPYC).", "r²SCAN relaxation in a fixed cell, with its SCF unconverged (38 atoms, 16 k-points, spin-polarised, cell with vacuum, 4 steps): 7.6 min on 16 vCPUs (AMD EPYC).", "Together these used 237 vCPU-hours and 2.1 min of an H100.", "These runs were for 4 cuts of its faces together."]}}